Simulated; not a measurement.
{"material": "amorphous La₂Si₂O₇", "defect": "Ta in place of La", "method": "These results are calculated by density functional theory, in the hybrid HSE06 unless a key names another functional. The film is modelled by 6 periodic cells, with no surface, which were chosen from 8 for a low energy, a wide gap and few dangling bonds. First the learned potential PET-MAD-S 1.6 quenched them from the melt at about 70 K/ps, with springs to keep hot anions from pairing. r²SCAN then aged each by keeping whichever of over 100 local disturbances lowered it, and r²SCAN+rVV10 relaxed it to zero stress. Plain r²SCAN then relaxed its atoms once more. Each site is a random La atom of a cell. The film only relaxes about the defect, and isn't melted or annealed with it, so an impurity that was there during growth may be bonded otherwise. Our plane-wave PAW DFT code relaxed each charge at fixed volume and spin, first in r²SCAN (500 eV) from distorted starts and from the neighbouring charges' structures, and then in HSE06 (450 eV) from the best of those, at Γ. Spin–orbit coupling and zero-point motion are left out. Charged cells have Kumagai and Oba's correction, and vertical levels that of Gake et al., both in our own code, with the film's dielectric constants from perturbation theory in r²SCAN, at Γ in one to three of its cells.", "known_error": "In our tests, mostly on vacancies, H and main-group guests in oxides and nitrides, a site's thermodynamic level in HSE06 moved by 0.05 eV in VASP at the same structures (root mean square), by 0.2 in a cell four times as large, and by 0.2 with 60% more starts, which moved a mean of six sites by 0.1. Most hardly moved, and a few by 1 eV or more. Those starts moved HSE06's vertical levels by 0.4 eV, and formation energies in both HSE06 and r²SCAN by 0.2, apart from two sites in Si₃N₄. Where we compared them, HSE06's gaps of such cells lay from about 1.5 eV under measured ones (SiO₂ and AlN) to about 1 over (Nb₂O₅), so whether a level near an edge is in a real film's gap isn't settled.", "check_against_measurements": "In HSE06, eleven vertical levels in amorphous oxides were 0.9 eV from measured absorption, photoemission and detrapping energies (root mean square), which misses our bar of 0.6, though an absorption also has the attraction that these leave out. The error in a change was 1.2 eV, against 2.1 for predicting none. HSE06's thermodynamic levels in two silicate glasses failed against redox potentials in melts: under 80% of pairs were in order, and changes were worse than predicting none. A melt compensates each charge and these cells don't, and the errors follow the defect's charge, by about 1 eV for each unit.", "definitions": "A level is the Fermi level at which two relaxed charges are equal in energy, whatever barrier lies between them. A vertical level keeps the atoms of its first charge, and has no attraction between electron and hole. Each method's edges are its own highest filled and lowest empty levels of the same cell with nothing added. They can be tail states, and they and the film's own traps can lie on the miscoordinated atoms that a fast quench leaves. U is the level at which a charge gains an electron less that at which it loses one. It is given only at sites where every carrier is on or beside the defect, and the spin on the Ta changes in both steps with no bond between anions made or broken, so its mean needn't be the difference of the mean levels. A carrier counts as spread if under about half of it lies in a sphere of 15 atoms' volume. So small a cell can't hold a shallow, hydrogen-like state. A state with no unpaired electron is spin-restricted. Each method has its own state of each charge, which is the lowest that it found, except that one with a spread carrier has to be 0.7 eV lower to count, and one with a carrier trapped elsewhere 0.5 eV. Charges that weren't tried can be lower, as the film itself can trap further carriers. A bond is any contact within 0.45 Å of the covalent radii's sum that no third atom bridges at over 80°. Formation energies have the Fermi level at the method's own valence edge, and exchange atoms with bcc Ta and double hcp La. They leave out what the glass itself gained, where undoing the defect shows a gain. If the Ta held all the change, its formal valence would be the charge plus 3.", "charges_tried": ["+2", "+1", "0", "−1"], "sites": 6, "levels": [{"charges": "+2/+1", "above_valence_edge_in_hse06_ev": {"mean": 3.97, "standard_deviation": 0.48, "sites": 6}, "below_conduction_edge_in_hse06_ev": {"mean": 1.87, "standard_deviation": 0.33, "sites": 6}, "above_valence_edge_by_site_in_hse06_ev": [4.41, 4.0, 4.58, 3.33, 3.56, 3.92], "above_valence_edge_in_r2scan_ev": {"mean": 3.29, "standard_deviation": 0.49, "sites": 6}}, {"charges": "+1/0", "above_valence_edge_in_hse06_ev": {"mean": 4.62, "standard_deviation": 0.56, "sites": 6}, "below_conduction_edge_in_hse06_ev": {"mean": 1.21, "standard_deviation": 0.52, "sites": 6}, "above_valence_edge_by_site_in_hse06_ev": [5.34, 3.94, 5.08, 4.32, 4.91, 4.15], "above_valence_edge_in_r2scan_ev": {"mean": 3.79, "standard_deviation": 0.6, "sites": 6}}, {"charges": "0/−1", "above_valence_edge_in_hse06_ev": {"mean": 4.84, "standard_deviation": 0.22, "sites": 6}, "below_conduction_edge_in_hse06_ev": {"mean": 1.0, "standard_deviation": 0.29, "sites": 6}, "above_valence_edge_by_site_in_hse06_ev": [4.93, 4.83, 4.59, 4.82, 4.66, 5.21], "above_valence_edge_in_r2scan_ev": {"mean": 4.02, "standard_deviation": 0.2, "sites": 6}}, {"charges": "+2/0", "above_valence_edge_in_hse06_ev": {"mean": 4.3, "standard_deviation": 0.45, "sites": 6}, "below_conduction_edge_in_hse06_ev": {"mean": 1.54, "standard_deviation": 0.35, "sites": 6}, "above_valence_edge_by_site_in_hse06_ev": [4.87, 3.97, 4.83, 3.83, 4.23, 4.04], "above_valence_edge_in_r2scan_ev": {"mean": 3.54, "standard_deviation": 0.47, "sites": 6}}, {"charges": "+1/−1", "above_valence_edge_in_hse06_ev": {"mean": 4.73, "standard_deviation": 0.25, "sites": 6}, "below_conduction_edge_in_hse06_ev": {"mean": 1.1, "standard_deviation": 0.24, "sites": 6}, "above_valence_edge_by_site_in_hse06_ev": [5.13, 4.39, 4.83, 4.57, 4.78, 4.68], "above_valence_edge_in_r2scan_ev": {"mean": 3.9, "standard_deviation": 0.3, "sites": 6}}], "vertical_levels": [{"from_charge": "+2", "to_charge": "+1", "above_valence_edge_in_hse06_ev": {"mean": 5.31, "standard_deviation": 0.44, "sites": 6}, "below_conduction_edge_in_hse06_ev": {"mean": 0.52, "standard_deviation": 0.28, "sites": 6}, "above_valence_edge_by_site_in_hse06_ev": [5.62, 5.72, 5.73, 4.85, 4.76, 5.19]}, {"from_charge": "+1", "to_charge": "+2", "above_valence_edge_in_hse06_ev": {"mean": 2.35, "standard_deviation": 0.48, "sites": 6}, "below_conduction_edge_in_hse06_ev": {"mean": 3.48, "standard_deviation": 0.39, "sites": 6}, "above_valence_edge_by_site_in_hse06_ev": [3.02, 1.9, 2.77, 1.79, 2.32, 2.31]}, {"from_charge": "+1", "to_charge": "0", "above_valence_edge_in_hse06_ev": {"mean": 5.78, "standard_deviation": 0.18, "sites": 3}, "below_conduction_edge_in_hse06_ev": {"mean": 0.02, "standard_deviation": 0.09, "sites": 3}, "above_valence_edge_by_site_in_hse06_ev": [null, 5.95, null, 5.59, null, 5.79], "notes_on_hse06": ["At 3 of the 6 sites there is no value, as a carrier lay away from the defect, the orbital nearest the gap wasn't the defect's, the changed state wasn't found on it, or a calculation failed. The mean leaves such sites out.", "At 2 of the 6 sites it lies within the conduction band."]}, {"from_charge": "0", "to_charge": "+1", "above_valence_edge_in_hse06_ev": {"mean": 2.49, "standard_deviation": 1.05, "sites": 6}, "below_conduction_edge_in_hse06_ev": {"mean": 3.35, "standard_deviation": 1.18, "sites": 6}, "above_valence_edge_by_site_in_hse06_ev": [1.4, 0.95, 3.59, 2.98, 3.04, 2.97]}, {"from_charge": "0", "to_charge": "−1", "above_valence_edge_in_hse06_ev": {"mean": 6.09, "standard_deviation": 0.06, "sites": 3}, "below_conduction_edge_in_hse06_ev": {"mean": -0.16, "standard_deviation": 0.2, "sites": 3}, "above_valence_edge_by_site_in_hse06_ev": [6.15, 6.02, null, 6.09, null, null], "notes_on_hse06": ["At 2 of the 6 sites it lies within the conduction band.", "At 3 of the 6 sites there is no value, as a carrier lay away from the defect, the orbital nearest the gap wasn't the defect's, the changed state wasn't found on it, or a calculation failed. The mean leaves such sites out."]}, {"from_charge": "−1", "to_charge": "0", "above_valence_edge_in_hse06_ev": {"mean": 3.32, "standard_deviation": 0.45, "sites": 6}, "below_conduction_edge_in_hse06_ev": {"mean": 2.52, "standard_deviation": 0.44, "sites": 6}, "above_valence_edge_by_site_in_hse06_ev": [3.54, 3.5, 3.0, 2.79, 3.06, 4.01]}], "u_by_charge_in_hse06_ev": {"+1": {"mean": 0.66, "standard_deviation": 0.53, "sites": 6}, "0": {"mean": 0.21, "standard_deviation": 0.69, "sites": 6}}, "states_in_hse06": [{"charge": "+2", "sites_where_it_is_the_lowest_of_the_charges_tried_somewhere_in_the_gap": 6, "sites_by_unpaired_electrons": {"0": 6}, "bonds_of_the_added_Ta": {"O": {"mean_number": 6.0, "mean_length_angstrom": 2.01}}, "formation_energy_in_r2scan_ev": {"mean": -1.66, "standard_deviation": 0.85, "sites": 6}}, {"charge": "+1", "sites_by_where_its_carriers_lie": {"on or beside the defect": 6}, "sites_where_it_is_the_lowest_of_the_charges_tried_somewhere_in_the_gap": 5, "sites_by_unpaired_electrons": {"1": 6}, "sites_by_element_with_most_spin": {"Ta": 6}, "spin_on_the_added_Ta_where_the_state_has_unpaired_electrons": {"mean": 0.73, "standard_deviation": 0.04, "sites": 6}, "bonds_of_the_added_Ta": {"O": {"mean_number": 5.7, "mean_length_angstrom": 2.07}}, "formation_energy_in_r2scan_ev": {"mean": 1.63, "standard_deviation": 0.74, "sites": 6}}, {"charge": "0", "sites_by_where_its_carriers_lie": {"on or beside the defect": 6}, "sites_where_it_is_the_lowest_of_the_charges_tried_somewhere_in_the_gap": 3, "sites_by_unpaired_electrons": {"0": 5, "2": 1}, "sites_by_element_with_most_spin": {"Ta": 1}, "spin_on_the_added_Ta_where_the_state_has_unpaired_electrons": {"mean": 1.47, "sites": 1}, "bonds_of_the_added_Ta": {"O": {"mean_number": 5.0, "mean_length_angstrom": 2.06}, "Si": {"mean_number": 0.3, "mean_length_angstrom": 2.73}}, "formation_energy_in_r2scan_ev": {"mean": 5.41, "standard_deviation": 0.72, "sites": 6}}, {"charge": "−1", "sites_by_where_its_carriers_lie": {"on or beside the defect": 6}, "sites_where_it_is_the_lowest_of_the_charges_tried_somewhere_in_the_gap": 6, "sites_by_unpaired_electrons": {"1": 6}, "sites_by_element_with_most_spin": {"Ta": 6}, "spin_on_the_added_Ta_where_the_state_has_unpaired_electrons": {"mean": 0.73, "standard_deviation": 0.06, "sites": 6}, "bonds_of_the_added_Ta": {"O": {"mean_number": 5.0, "mean_length_angstrom": 2.13}, "Si": {"mean_number": 0.8, "mean_length_angstrom": 2.7}, "La": {"mean_number": 0.2, "mean_length_angstrom": 3.23}}, "formation_energy_in_r2scan_ev": {"mean": 9.43, "standard_deviation": 0.85, "sites": 6}}], "film": {"cells": 6, "atoms_in_a_cell": {"La": 20, "O": 70, "Si": 20}, "atoms_of_all_its_cells_by_number_of_bonds_in_r2scan": {"La": {"6": 12, "7": 42, "8": 59, "9": 7}, "O": {"2": 26, "3": 247, "4": 147}, "Si": {"4": 120}}, "density_in_r2scan_rvv10_g_per_cm3": 4.7, "static_dielectric_constant_in_r2scan": 13.55, "electronic_dielectric_constant_in_r2scan": 3.26, "gap_in_hse06_ev": 5.83, "gap_in_r2scan_ev": 4.61, "cells_found_to_trap_one_hole_stably_with_nothing_added_in_hse06": "6 of 6", "level_of_that_hole_above_valence_edge_in_hse06_ev": {"mean": 1.02, "standard_deviation": 0.19, "sites": 6}, "cells_found_to_trap_one_electron_stably_with_nothing_added_in_hse06": "6 of 6", "level_of_that_electron_above_valence_edge_in_hse06_ev": {"mean": 5.15, "standard_deviation": 0.28, "sites": 6}}, "run_times": ["a batch of r²SCAN relaxations in our DFT code, 134 runs (110 atoms): 13 to 1,320 s each on 16 vCPUs (AMD EPYC).", "a batch of HSE06 relaxations in our DFT code, 42 runs (110 atoms): 52 to 818 s each on 16 vCPUs (AMD EPYC).", "a batch of HSE06 single points in our DFT code, 6 runs (110 atoms): 237 to 696 s each on 16 vCPUs (AMD EPYC)."]}